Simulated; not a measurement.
{"formula": "Zr5CoPb3", "space_group": "P6_3/mcm", "property": "relaxed structure and formation energy", "method": {"name": "r²SCAN", "program": "our DFT code", "known_error": "On magnetic metals in our tests, it missed measured formation enthalpies by 0.08 eV per atom and volumes by 2% on average. Its competing phases and elements may have used any of our builds. Put on one zero, their energies agreed within 0.13 meV per atom in nine of ten, but about one magnetic run in fifty ended in another state."}, "notes": ["A learned potential took the relaxation's first steps, and DFT finished it. No distortion of lower symmetry was looked for, except any that an order of spins or orbitals brings, so the crystal may be unstable against one.", "The values with spin–orbit coupling rest on a further run, with no atom moved and the spins started along c. All the others leave it out. In our tests on six compounds, our DFT code and VASP differed by 0.01 eV per atom on average in the coupling's effect on the formation energy.", "The hull is built from a list of measured and predicted phases of these elements, in the same method. Most of those were relaxed by a learned potential and then loosely by DFT, which in a few left the potential's cell as it was.", "In our tests the cohesive energies of 22 transition metals missed by 0.4 eV per atom on average, and a compound carries its elements' errors in proportion.", "Without spin–orbit coupling, which lowers free atoms of Tl, Pb, Bi and Po, the cohesive energy is too high.", "The states at the Fermi level are averaged over about 0.1 eV.", "A label such as Zr1 counts that element's sites, in the structure's order.", "The formation energy is relative to ω-Zr (lower in r²SCAN than its usual form), ferromagnetic fcc Co (lower in r²SCAN than its usual form) and fcc Pb.", "Our list of phases has no other structure of this formula, so none was compared.", "r²SCAN puts the magnetic metals Cr, Fe and Co too low in energy beside many of their compounds, so one that has been made can seem unstable, most of all where that element is among its competing phases. In our tests, the formation energies of CoSb, Co₂P, Zr₂Co, HfCo₂, FeGe, FeSi and Cr₃Si lay about 0.1 to 0.2 eV per atom above measured ones, but those of Pt's alloys with Cr or Fe (CrPt₃, FePt, FePt₃ and Fe₃Pt) lay about as far below.", "r²SCAN can give a metal moments that are too large, or that the real one lacks, and can choose the wrong order."], "values": {"formation_energy_eV_per_atom": -0.378, "energy_above_hull_meV_per_atom": 0, "cohesive_energy_eV_per_atom": 5.0, "band_gap_eV": 0.0, "states_at_fermi_level_per_eV_per_atom": 0.83, "unenhanced_sommerfeld_coefficient_mJ_per_K2_per_mol_of_atoms": 1.95, "density_g_per_cm3": 9.59, "volume_Å3_per_atom": 21.86, "magnetic_order": "ferromagnetic", "kind_of_order_is_decided_in_this_method": true, "net_moment_μB_per_formula_unit": 0.62, "formation_energy_with_spin_orbit_eV_per_atom": -0.389, "band_gap_with_spin_orbit_eV": 0.0, "states_at_fermi_level_with_spin_orbit_per_eV_per_atom": 0.86, "dimensions_of_bonding": 3, "is_polar": false, "nearest_neighbours_Å": {"Zr–Co": 2.61, "Zr–Zr": 2.95, "Zr–Pb": 3.03}, "neighbours": {"Zr1": "8 Zr (2 at 2.95 and 6 at 3.69 Å) and 6 Pb at 3.07 Å", "Zr2": "2 Co at 2.61 Å (69° apart), 5 Pb (2 at 3.03, 1 at 3.16 and 2 at 3.23 Å) and 10 Zr (4 at 3.65, 4 at 3.69 and 2 at 3.72 Å)", "Co": "6 Zr at 2.61 Å and 2 Co at 2.95 Å", "Pb": "9 Zr at 3.03 to 3.23 Å and 2 Pb at 3.48 Å"}, "shortest_distances_of_other_pairs_Å": {"Co–Pb": 3.76}, "lowest_mixture_of_other_formulas": [{"formula": "Zr5Pb4", "space_group": "P6_3/mcm", "share_of_atoms": 0.533, "formation_energy_eV_per_atom": -0.385, "structure_is_by_analogy": true}, {"formula": "Zr20Pb13", "space_group": "P2/m", "share_of_atoms": 0.244, "formation_energy_eV_per_atom": -0.379, "structure_is_by_analogy": true}, {"formula": "ZrCo", "space_group": "Pm-3m", "share_of_atoms": 0.222, "formation_energy_eV_per_atom": -0.318, "structure_is_from": "the Materials Project"}], "energy_above_that_mixture_meV_per_atom": -9}, "structure": {"cell": {"a": 8.772, "c": 5.904}, "sites": [["Zr", "4d", "1/3", "2/3", 0], ["Zr", "6g", 0.2448, 0, 0.25], ["Co", "2b", 0, 0, 0], ["Pb", "6g", 0.6054, 0, 0.25]], "relaxed_in": "r²SCAN", "before_relaxation": {"source": "a calculated one from the Open Quantum Materials Database", "space_group": "P6_3/mcm", "cell": {"a": 8.818, "c": 5.896}, "sites": [["Zr", "4d", "1/3", "2/3", 0], ["Zr", "6g", 0.2415, 0, 0.25], ["Co", "2b", 0, 0, 0], ["Pb", "6g", 0.6029, 0, 0.25]]}}, "notes_on_the_results": {"notes": ["The relaxed crystal is itself among the listed phases, one from OQMD."]}, "run_times": {"relaxation_and_ground_state": ["Our DFT code, r²SCAN single point, 2 runs (18 atoms): 18 s (175 k-points, light settings) and 37 s (36 k-points, spin-polarised) on 4 vCPUs (AMD EPYC).", "Our DFT code, r²SCAN single point, 15 runs (spin-polarised): from 12 s (18 atoms, 252 k-points, light settings) to 4.2 min (72 atoms, 108 k-points) on 16 vCPUs (AMD EPYC), summing to 17 min.", "Our DFT code, r²SCAN relaxation (18 atoms, 175 k-points, spin-polarised, 6 steps): 33 s on 16 vCPUs (AMD EPYC).", "Our DFT code, r²SCAN single point with band energies (18 atoms, 432 k-points, bands at 78 k-points, spin-polarised): 55 s on 16 vCPUs (AMD EPYC).", "Our DFT code, r²SCAN single point with density of states (18 atoms, 80 k-points, 640-point k-mesh for the density of states, spin-polarised): 22 s on 16 vCPUs (AMD EPYC).", "Our DFT code, r²SCAN+SOC single point with density of states (18 atoms, 80 k-points, 640-point k-mesh for the density of states): 99 s on 16 vCPUs (AMD EPYC).", "Together these used 5.5 vCPU-hours."]}}